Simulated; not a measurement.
{"material": "amorphous Fe₅₆B₂₆Cr₁₈", "nominal_atomic_percent": {"B": 26.0, "Cr": 18.0, "Fe": 56.0}, "how_its_cells_were_made": "The learned potential PET-OMat-S 1.0 cooled 4 melts of about 100 atoms (starting temperature 2300 to 2500 K) at 64 to 69 K/ps, with its pressure corrected to DFT's, to 45% of their starting temperature, and then to 300 K in a few ps. VASP, in r²SCAN at one k-point, with collinear spin from a ferromagnetic start, then relaxed each glass's atoms and volume at 0 K. So fast a quench leaves more disorder than a real glass has, and the composition may really crystallise or unmix.", "cell": "Number 1 of 4. One cell's values scatter about the glass's.", "atoms_in_the_cell": {"B": 26, "Cr": 18, "Fe": 56}, "structure": {"method": "A learned potential's quench, relaxed in r²SCAN by VASP.", "cubic_cell_side_angstrom": 10.093, "positions_angstrom": {"B": [[1.61, 8.91, 9.1], [0.2, 9.58, 2.32], [4.17, 4.91, 0.85], [7.43, 8.23, 6.59], [2.21, 2.45, 0.2], [8.32, 7.79, 3.37], [1.88, 3.27, 3.53], [6.07, 3.8, 8.47], [9.37, 4.49, 6.43], [6.97, 2.77, 1.75], [9.34, 1.55, 4.94], [4.66, 5.6, 6.92], [7.62, 1.15, 4.68], [8.99, 8.61, 7.36], [4.57, 8.14, 1.82], [3.49, 1.26, 0.7], [1.05, 4.17, 6.49], [4.19, 6.82, 8.08], [6.75, 6.81, 0.54], [9.99, 4.33, 9.86], [0.28, 9.98, 9.93], [1.04, 8.2, 4.96], [1.72, 0.99, 7.05], [4.72, 9.49, 5.99], [8.55, 1.77, 8.06], [9.37, 4.58, 2.76]], "Cr": [[8.25, 3.93, 8.25], [9.15, 1.22, 1.31], [5.31, 6.25, 2.31], [2.29, 2.02, 5.31], [2.78, 6.77, 1.86], [8.46, 2.59, 3.3], [0.58, 6.08, 5.56], [0.13, 2.2, 9.49], [5.79, 1.38, 5.7], [6.35, 5.94, 8.37], [0.15, 3.52, 4.61], [6.7, 6.76, 4.49], [2.38, 0.79, 9.03], [1.0, 7.86, 7.04], [7.91, 2.98, 5.74], [6.05, 9.58, 7.69], [4.3, 2.77, 9.38], [6.26, 4.65, 0.4]], "Fe": [[4.14, 4.91, 8.84], [6.44, 1.96, 7.73], [8.56, 3.86, 1.06], [8.61, 8.43, 1.18], [6.54, 8.57, 2.63], [8.59, 5.37, 4.53], [1.55, 0.71, 1.24], [4.06, 0.53, 4.41], [9.82, 7.9, 9.18], [5.11, 0.62, 9.59], [5.27, 7.52, 6.39], [0.03, 2.41, 6.85], [4.92, 2.78, 1.61], [7.38, 7.89, 8.71], [8.66, 9.91, 3.53], [2.14, 9.26, 3.33], [0.23, 7.56, 3.17], [0.41, 5.35, 8.2], [4.59, 0.1, 2.09], [6.94, 0.56, 1.36], [0.19, 0.08, 7.95], [4.68, 5.56, 4.86], [1.24, 5.29, 3.19], [4.63, 6.9, 10.08], [4.45, 3.55, 6.8], [3.03, 1.86, 2.72], [4.51, 8.23, 3.99], [6.62, 4.25, 3.29], [0.26, 5.98, 1.06], [1.09, 8.34, 1.02], [2.22, 3.08, 7.92], [8.17, 0.06, 9.26], [2.66, 9.31, 5.81], [4.67, 3.06, 4.37], [0.66, 1.29, 3.4], [3.32, 9.05, 0.43], [2.16, 4.55, 0.08], [7.97, 6.12, 2.18], [5.99, 8.75, 0.28], [9.02, 8.08, 5.28], [3.93, 1.1, 7.21], [8.47, 5.97, 9.76], [2.23, 6.92, 9.28], [3.48, 4.43, 2.75], [2.63, 6.92, 4.58], [0.44, 0.0, 5.58], [0.75, 3.28, 1.75], [3.61, 8.79, 8.0], [8.23, 0.39, 6.5], [6.17, 1.51, 3.29], [2.59, 4.42, 5.11], [6.67, 9.26, 4.97], [2.59, 5.64, 7.16], [8.59, 6.45, 7.09], [7.17, 2.32, 9.84], [6.55, 4.75, 6.25]]}}, "density": {"method": "The volume that VASP's r²SCAN gave after the learned potential's quench.", "known_error": "Against 31 measured amorphous metals it was 3% high on average, and its root-mean-square error in a change was 9%.", "g_per_cm3": 7.02}}